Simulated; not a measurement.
{"formula": "NaF", "space_group": "Fm-3m", "property": "sound speeds, the Debye temperature, and rough estimates of the thermal conductivity", "method": {"name": "Christoffel's equation for sound, starting from the crystal as relaxed in vdW-DF3-opt2", "program": "VASP 6.6.1", "run_in": "vdW-DF3-opt2", "by_quantity": ["Debye temperature, longitudinal speed of sound, transverse speed of sound: vdW-DF3-opt2, from the elastic constants"], "in_general": "The elastic constants, from strained cells in the ground state's own method, give the speeds and the Debye temperature. Cahill's model gives the conductivity of a glass, and Slack's formula a rough one for the crystal, with no scattering calculated and the anharmonicity guessed from Poisson's ratio. In our test on 51 measured crystals, with r²SCAN's elastic constants, Slack's was typically off by a factor of 2.6, either way. The ground state's own program gives the stresses. Our own scripts fit the elastic constants to them, and apply the published formulas."}, "values": {"longitudinal_sound_speed_of_a_polycrystal_in_km/s": 5.82, "shear_sound_speed_of_a_polycrystal_in_km/s": 3.46, "Debye_mean_of_the_sound_speeds_in_km/s": 3.81, "highest_sound_speed_in_any_direction_in_km/s": 6.25, "lowest_sound_speed_in_any_direction_in_km/s": 3.15, "acoustic_impedance_of_a_polycrystal_in_MRayl": 16.4, "Debye_temperature_from_the_elastic_constants_in_K": 491, "least_lattice_thermal_conductivity_at_300_K_by_Cahill's_model_in_W/(m_K)": 1.13, "lattice_thermal_conductivity_at_300_K_by_Slack's_formula_in_W/(m_K)": 20.1}, "structure": {"cell": {"a": 4.628}, "sites": [["Na", "4a", 0, 0, 0], ["F", "4b", 0.5, 0.5, 0.5]], "relaxed_in": "vdW-DF3-opt2", "starting_structure": "a measured one from the Crystallography Open Database"}, "notes_on_the_results": {"notes": ["Sound, from the elastic constants by VASP's vdW-DF3-opt2: in a polycrystal 5.82 km/s lengthwise and 3.46 in shear, from a bulk modulus of 50.4 GPa, a shear modulus of 33.7 GPa and a density of 2.81 g/cm³. Its acoustic impedance is 16.4 MRayl.", "The three waves' speeds in km/s are 6.25, 3.15 and 3.15 along a. Over all directions they range from 3.15 to 6.25.", "Debye temperature: 491 K, from a mean speed of 3.81 km/s, which is over the single crystal's directions and weights the slowest waves most.", "Cahill's model gives 1.13 W/(m K) at 300 K for the conductivity that its lattice would have as a glass, which is roughly the least that it could have.", "Slack's formula gives 20 W/(m K) at 300 K, for 2 atoms in the primitive cell and a Grüneisen parameter of 1.39, which is only guessed from Poisson's ratio, 0.23. No scattering of phonons was calculated."]}, "run_times": {"this_calculation": ["The learned potential PET-OMat, finite-difference Hessian to precondition DFT's relaxation, 2 runs (2 atoms): 1 s each on 4 vCPUs (AMD EPYC).", "VASP, vdW-DF3-opt2 relaxation in a fixed cell for the elastic constants, 2 runs (2 atoms, 9×9×9 k-mesh, 1 step): 16 to 17 s each on 16 vCPUs (AMD EPYC).", "Together these used 8.9 vCPU-minutes."]}}